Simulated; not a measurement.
{"formula": "Ra5TeS4", "space_group": "C2/m", "property": "relaxed structure and formation energy", "method": {"name": "r²SCAN+rVV10", "program": "dft", "known_error": "On compounds with a large volume per atom in our tests, it missed measured formation enthalpies by 0.06 eV per atom and volumes by 1.7% on average."}, "notes": ["A learned potential took the relaxation's first steps, and DFT finished it. No distortion of lower symmetry was looked for, except any that an order of spins or orbitals brings, so the crystal may be unstable against one.", "The values with spin–orbit coupling rest on a further run, with no atom moved. All the others leave it out.", "The hull is built from a list of measured and predicted phases of these elements, in the same method. Most of those were relaxed by a learned potential and then loosely by DFT, which in a few left the potential's cell as it was.", "A label such as Ra1 counts that element's sites, in the structure's order.", "The formation energy is relative to bcc Ra, trigonal Te and orthorhombic S₈.", "Our list of phases has no other structure of this formula, so none was compared.", "Nearly all the compounds of Ra from which the hull is built are copies of like elements' compounds, so a missing competing phase is likelier than usual.", "Radium has no stable isotope, so this crystal is radioactive.", "The gap in r²SCAN+rVV10 is typically 20 to 30% too narrow, by our tests.", "With spin–orbit coupling a gap in r²SCAN+rVV10 is usually too narrow, so it needn't be nearer the real one than the gap without."], "structure": {"cell": {"a": 15.722, "b": 4.739, "c": 11.642, "beta": 119.46}, "sites": [["Ra", "2a", 0, 0, 0], ["Ra", "4i", 0.2046, 0, 0.8124], ["Ra", "4i", 0.3911, 0, 0.6099], ["Te", "2c", 0, 0, 0.5], ["S", "4i", 0.2023, 0, 0.2936], ["S", "4i", 0.4033, 0, 0.1001]], "relaxed_in": "r²SCAN+rVV10", "before_relaxation": {"source": "a guess, made by putting other elements into another crystal's structure, with its cell estimated from like compounds, by learned potentials and a fit to DFT's volumes", "space_group": "C2/m", "cell": {"a": 15.72, "b": 4.734, "c": 11.639, "beta": 119.48}, "sites": [["Ra", "2a", 0, 0, 0], ["Ra", "4i", 0.2044, 0, 0.8124], ["Ra", "4i", 0.3909, 0, 0.609], ["Te", "2c", 0, 0, 0.5], ["S", "4i", 0.2019, 0, 0.2921], ["S", "4i", 0.4041, 0, 0.1006]]}}, "values": {"formation_energy_eV_per_atom": -2.204, "energy_above_hull_meV_per_atom": 26, "cohesive_energy_eV_per_atom": 4.52, "band_gap_eV": 2.23, "gap_is_direct": false, "least_direct_gap_eV": 2.32, "density_g_per_cm3": 6.09, "volume_Å3_per_atom": 37.77, "magnetic_order": "none", "formation_energy_with_spin_orbit_eV_per_atom": -2.203, "band_gap_with_spin_orbit_eV": 2.11, "least_direct_gap_with_spin_orbit_eV": 2.18, "dimensions_of_bonding": 3, "is_polar": false, "nearest_neighbours_Å": {"Ra–S": 3.27, "Ra–Te": 3.47}, "neighbours": {"Ra1": "6 S (4 at 3.32 and 2 at 3.33 Å) [RaS₆ octahedron]", "Ra2": "5 S (1 at 3.27, 2 at 3.33 and 2 at 3.35 Å) and 1 Te at 3.47 Å [RaS₅Te octahedron]", "Ra3": "4 S (2 at 3.27, 1 at 3.33 and 1 at 3.41 Å) and 2 Te at 3.51 Å [RaS₄Te₂ octahedron, angles 85 to 94°]", "Te": "6 Ra (2 at 3.47 and 4 at 3.51 Å)", "S1": "6 Ra (2 at 3.27, 3 at 3.33 and 1 at 3.41 Å)", "S2": "6 Ra at 3.27 to 3.35 Å"}, "lowest_mixture_of_other_formulas": [{"formula": "RaS", "space_group": "Fm-3m", "share_of_atoms": 0.8, "formation_energy_eV_per_atom": -2.289, "structure_is_by_analogy": true}, {"formula": "RaTe", "space_group": "Fm-3m", "share_of_atoms": 0.2, "formation_energy_eV_per_atom": -1.994, "structure_is_by_analogy": true}], "energy_above_that_mixture_meV_per_atom": 26}, "notes_on_the_results": {"notes": ["Through its 6 S, Ra1 shares edges with 12 Ra, and corners with 6 Ra (Ra–S–Ra 173 to 177°). Through its 1 Te and 5 S, Ra2 shares edges with 12 Ra, and corners with 6 Ra (Ra–S/Te–Ra 177 to 180°). Through its 2 Te and 4 S, Ra3 shares edges with 12 Ra, and corners with 6 Ra (Ra–S/Te–Ra 173 to 180°).", "The relaxed crystal is itself among the listed phases, one built by analogy with a form of Ba₅TeS₄.", "No moments survive from a start with parallel spins.", "The band gap is indirect, from Γ to the zone-boundary point k = (0.5, 0.5, 0). The least direct gap lies at the zone-boundary point k = (1, 0, 0). Here k is in the reciprocal axes of the conventional cell."]}, "run_times": {"relaxation_and_ground_state": ["The learned potential PET-MAD, first guess at the structure, which DFT may not use (10 atoms): 11 s on 4 vCPUs (Intel Xeon).", "r²SCAN+rVV10 single point, 2 runs (10 atoms): 34 s (24 k-points) and 1.9 min (30 k-points, spin-polarised) on 4 vCPUs (Intel Xeon).", "r²SCAN+rVV10 relaxation, 2 runs (10 atoms): 45 s (108 k-points, 2 steps) and 77 s (30 k-points, 6 steps) on 16 vCPUs (Intel Xeon).", "r²SCAN+rVV10 single point with band energies, 2 runs (10 atoms, 30 k-points): 22 s (bands at 32 k-points) and 32 s (bands at 64 k-points) on 16 vCPUs (Intel Xeon).", "r²SCAN+rVV10+SOC single point with band energies, 2 runs (10 atoms, 24 k-points): 95 s (bands at 11 k-points) and 16 min (with a search for the band edges over many further k-points) on 16 vCPUs (Intel Xeon).", "Together these used 5.6 vCPU-hours."]}}